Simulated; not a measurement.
{"step": "Cu(hfac)(cod)* → Cu(CF3C(O)CC(CF3)O)(cod)* + H*", "abbreviations": {"cod": "1,5-cyclooctadiene, C8H12", "hfac": "hexafluoroacetylacetonate, C5HO2F6"}, "face": "Cu(111)", "about": "Part of a network of reactions for the thermal atomic layer deposition of Cu on itself. The slab was cut from the crystal at rev-vdW-DF2's lattice (a = 3.608 Å), and is 6.2 Å thick, with its lowest 50% of atoms held. In rev-vdW-DF2's tests of this slab with Cl, CO and an adatom, a finer k-mesh than the energies' moved an energy of adsorption by up to 0.02 eV (1.4%), a wider cell (where the site was the same) by 0.03 eV (2.2%), and more held layers by 0.04 eV (3.0%), where the percentages are of those energies' mean size.", "method": "Plane-wave PAW DFT in our DFT code. rev-vdW-DF2 made the structures and vibrations, from starts that learned potentials proposed, and r²SCAN+rVV10, optB88-vdW and RPBE are single points on those structures. optB88-vdW is close kin to rev-vdW-DF2, so their agreement shows little, and RPBE has no dispersion, so it binds large fragments too weakly. A star marks what is adsorbed. Each fragment is alone in its cell on a clean face, where a film that grows is crowded and rough. Energies are electronic, with no zero-point energy unless they say so. The slab is Cu100, with its lowest 50 atoms held, in a cell of 1.41 nm² by 25 Å, with a dipole correction. Its k-mesh is 2×2 shifted for structures and 3×3 shifted for energies, which are extrapolated from a Gaussian smearing of 0.2 eV. Each energy had a search for lower electronic states. rev-vdW-DF2's also tested for a magnet, and the other methods have spin only where it found one. Wavenumbers are with the slab held still, so by the reduced mass the stretch of a bond to one of its atoms is too low, by up to about half where that atom is much the lighter. Reactants and products are each at their lowest found, and apart, from runs that aren't among those timed here. For a metal complex that any cycle doses, a whole silane, H2, O2, O3 and N2O, that is only among the forms in which it lands from the gas. Free molecules and solids were relaxed in rev-vdW-DF2 too, in cells and meshes of their own, and each method has one cutoff for them and the slab. Atoms count as bonded within 1.22 times the sum of their covalent radii plus 0.1 Å, and hollows of different stacking aren't told apart.", "search": "The learned potential PET-MAD began 18 scans and 40 guesses with the bonds half made, and refined the lowest, which it also tried at 24 other places. Another learned potential climbed from 32 copies of the lowest tops. DFT tried 3 of the lowest paths, and a lower one may exist. Moves between sites and conformers are taken to be faster than the step. One calculator jumped between all these structures, which is the likely cause of any warning on its trajectory's energy.", "known_errors": ["Against 15 barriers of small molecules on Ru, Rh, Ir and NiAl, derived from measurements (three are those of functionals that match molecular beams, one of them RPBE), the mean absolute error was 0.41 eV (46% of the mean size) in rev-vdW-DF2, 0.50 (55%) in r²SCAN+rVV10, 0.35 (39%) in optB88-vdW and 0.16 (18%) in RPBE. On average rev-vdW-DF2 put the 7 from the gas 0.56 eV (77%) too low, the 5 splittings on the surface 0.29 eV (31%) too low and the 3 recombinations 0.28 eV (22%) too high. In rev-vdW-DF2, 29 differences between them of over 0.2 eV (0.87 on average) were 58% off, and 86% had the right sign. So rev-vdW-DF2 missed our pass mark (0.2 eV and 25%, with differences under 50% off and 85% right in sign). RPBE met it. Trends between faces are barely tested. No measured case had a halogen, a precursor or a large ligand, or was on Mo or a silicide.", "In all 26 whole reactions that were checked against tabulated enthalpies (of metal halides, carbonyls and RuO₄), all four methods put the way from the gaseous precursor to the film too far uphill, by a mean 1.6 to 1.9 eV a molecule (47% to 57% of the mean size). Their spread doesn't show this error, and how it's shared among the steps is unknown.", "A random 162 steps were searched again on PET-MAD alone, about three times as hard and from another seed. In rev-vdW-DF2 its top was over 0.1 eV lower (about 14% of a typical barrier) in 24, and that much higher in 11. Only 10 of the lower ones were converged saddles that lead to the products, and those were at most 0.5 eV lower.", "As a test of the program alone, VASP made r²SCAN+rVV10 single points on the same structures for 1099 steps of smaller fragments without spin. Its barriers differed from our DFT code's by a mean 0.004 eV (0.6% of their mean size), and by at most 0.03."], "outcome": "On the lowest proposed path DFT couldn't converge this step's saddle, so the barrier is only an estimate, which may be too high or too low. The top is no stationary point: DFT relaxed it with its reacting coordinates held where PET-MAD's path was highest, and with springs on any other bond within the adsorbate that was about to part. ", "reaction_energy_eV": {"rev-vdW-DF2": 0.31, "r²SCAN+rVV10": -0.02, "optB88-vdW": 0.43, "RPBE": 1.01, "range": "1.03 eV, 233% of their mean size (0.45 eV without RPBE)", "signs": "too near zero to tell"}, "in_rev-vdW-DF2": {"apart": {"Cu(hfac)(cod)*": "Cu to 1 Cu", "Cu(CF3C(O)CC(CF3)O)(cod)*": "Cu to 3 Cu; C to 2 Cu; O to 1 Cu", "H*": "H to 3 Cu"}, "at_the_top": {"bonds_to_the_slab_Å": {"Cu1–Cu(s)": [2.49, 2.6, 2.7], "C24–Cu(s)": [2.19, 2.25], "H25–Cu(s)": [1.66], "O27–Cu(s)": [2.11, 2.18]}, "own_bonds_Å": {"C2–C4": 1.35, "C4–C6": 1.5, "C6–C9": 1.55, "Cu1–C12": 2.23, "C9–C12": 1.5, "Cu1–C14": 2.21, "C12–C14": 1.37, "C14–C16": 1.51, "C2–C19": 1.5, "C16–C19": 1.55, "Cu1–O22": 2.1, "O22–C23": 1.27, "C23–C24": 1.43, "C24–C26": 1.4, "C26–O27": 1.3, "C26–C28": 1.53, "C28–F29": 1.35, "C28–F30": 1.35, "C28–F31": 1.36, "C23–C32": 1.54, "C32–F33": 1.36, "C32–F34": 1.36, "C32–F35": 1.35}, "bader_charge_e": -0.71, "bader_charges_e": {"Cu1": 0.44, "C2": -0.07, "C4": -0.07, "C6": 0.05, "C9": 0.04, "C12": -0.09, "C14": -0.09, "C16": 0.06, "C19": 0.05, "O22": -1.11, "C23": 0.85, "C24": -0.27, "C26": 0.73, "O27": -1.11, "C28": 1.74, "F29": -0.63, "F30": -0.63, "F31": -0.62, "C32": 1.72, "F33": -0.63, "F34": -0.63, "F35": -0.63}, "work_function_eV": {"clean": 5.04, "with_it": 4.37}, "d_band_centre_of_the_bonded_atoms_when_clean_eV": -2.45, "largest_move_of_a_slab_atom_Å": 0.19, "wavenumbers_cm-1": "1139i 26 32 34 40 44 60 61 64 71 79 83 87 91 107 119 131 140 150 156 181 193 215 234 258 264 271 296 309 333 367 396 399 435 451 474 486 493 495 531 572 592 639 644 653 663 693 718 724 739 759 803 821 837 841 852 890 949 962 971 978 1003 1031 1045 1056 1057 1074 1102 1112 1139 1146 1165 1175 1205 1217 1227 1243 1251 1288 1299 1300 1325 1334 1370 1378 1390 1404 1426 1437 1466 1468 1552 1608 2878 2914 2920 2957 2958 2973 2994 3001 3005 3015 3023 3070"}}, "notes": ["Cu(hfac)(cod)* is taken as it lands from the gas, with no full bond from its Cu to the slab. A form with one may be much lower, and may be the one in which it lands on another face.", "Whatever has over nine atoms other than H is in a wider cell than the rest. Each energy is taken against its own cell's clean slab.", "In RPBE the reactant lies above the free molecule at this structure, so that method's rates here mean little."], "run_times": ["a search for a fragment's poses with the learned potential PET-MAD (135 atoms): 1,754 s on 16 vCPUs (AMD EPYC).", "a search for a step's saddles with the learned potential PET-MAD (135 atoms): 4,803 s on 16 vCPUs (Intel Xeon).", "rev-vdW-DF2 search for a saddle and its ends in our DFT code, with the learned potential PET-MAD choosing the steps, 2 runs (135 atoms): 2,884 to 12,868 s each on 16 vCPUs (Intel Xeon).", "rev-vdW-DF2 relaxation of a slab in our DFT code (100 atoms): 52 s on 16 vCPUs (AMD EPYC).", "rev-vdW-DF2 single point on a slab in our DFT code, with a search for lower electronic states, 3 runs (100 to 135 atoms): 39 to 812 s each on 16 vCPUs (AMD EPYC, Intel Xeon).", "r²SCAN+rVV10 single point on a slab in our DFT code, with a search for lower electronic states, 2 runs (100 to 135 atoms): 264 to 832 s each on 16 vCPUs (AMD EPYC, Intel Xeon).", "optB88-vdW single point on a slab in our DFT code, with a search for lower electronic states, 2 runs (100 to 135 atoms): 194 to 350 s each on 16 vCPUs (Intel Xeon).", "RPBE single point on a slab in our DFT code, with a search for lower electronic states, 2 runs (100 to 135 atoms): 118 to 120 s each on 16 vCPUs (AMD EPYC, Intel Xeon).", "searches for saddles and their ends with a learned potential, and not DFT (135 atoms): 28 s on one shared H100.", "rev-vdW-DF2 force constants of an adsorbate by finite differences in our DFT code, 6 runs (135 atoms): 656 to 2,162 s each on 16 vCPUs (AMD EPYC, Intel Xeon)."]}